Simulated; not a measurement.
{"formula": "SrRh6Si4", "space_group": "P-6m2", "property": "electric field gradients and quadrupole couplings", "method": {"name": "r²SCAN", "program": "dft", "known_error": "In our tests on 74 crystals, 83 quadrupole couplings of various elements lay typically 10% from the measured ones, and within 25% four times in five, though small ones can be far off."}, "notes": ["The gradients are for atoms at rest. Vzz is the tensor's principal value of largest size. A coupling is the size of eQVzz/h, for the isotope's tabulated quadrupole moment Q (Stone, IAEA, INDC(NDS)-0833, 2021). A site's number counts its element's sites in the structure's order."], "caution": "Some of these results are doubtful; see the notes after them.", "values": {"sites": {"Sr": {"Vzz_1e21_V_per_m2": -2.66, "asymmetry": 0.0, "Vzz_axis": "along c", "isotope": "87Sr", "quadrupole_coupling_size_MHz": 19.6, "highest_NQR_line_MHz": 3.27}, "Rh1": {"Vzz_1e21_V_per_m2": 3.23, "asymmetry": 0.52}, "Rh2": {"Vzz_1e21_V_per_m2": -5.34, "asymmetry": 0.79}, "Si1": {"Vzz_1e21_V_per_m2": 0.95, "asymmetry": 0.0}, "Si2": {"Vzz_1e21_V_per_m2": 2.95, "asymmetry": 0.19}}}, "structure": {"cell": {"a": 7.023, "c": 3.787}, "sites": [["Sr", "1a", 0, 0, 0], ["Rh", "3j", 0.5333, 0.4667, 0], ["Rh", "3k", 0.201, 0.799, 0.5], ["Si", "1c", "1/3", "2/3", 0], ["Si", "3k", 0.7961, 0.2039, 0.5]], "relaxed_in": "r²SCAN", "starting_structure": "a calculated one from the Open Quantum Materials Database"}, "ground_state": {"method": "r²SCAN", "program": "dft", "energy_above_hull_meV_per_atom": 0, "magnetic_order": "none"}, "notes_on_the_results": {"notes": ["At Rh1, Rh2, Si1 and Si2, a coarser mesh of k-points may change the gradient by up to a quarter, or by 0.04 × 10²¹ V/m² where it is small."]}, "run_times": {"this_property": ["r²SCAN single point with electric field gradients, 2 runs (11 atoms): 20 s (637 k-points) and 27 s (1,377 k-points) on 4 vCPUs (AMD EPYC)."]}}